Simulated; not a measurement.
{"formula": "FeTiO3", "space_group": "P1", "property": "relaxed structure and ground state", "method": {"name": "r²SCAN+U (U = 2.5 eV on Fe and 1.4 eV on Ti)", "program": "dft", "in_general": "The crystal is relaxed with density functional theory in a plane-wave PAW code, using r²SCAN+U, with spin. That is r²SCAN, a meta-GGA functional, with Dudarev's U of 1.4 eV on Ti, 1 eV on V, 1 eV on Cr, 1.7 eV on Mn, 2.5 eV on Fe, 2.3 eV on Co, 2.4 eV on Ni, 2.7 eV on Mo and 3 eV on W. DFT starts from a learned potential's guess (PET-MAD or PET-OMat) where that lies near the starting structure, and from the starting structure too where the guess goes far. A few collinear magnetic orders are tried wherever a moment survives, and the relaxation keeps the starting symmetry unless such an order, or an order of the orbitals, lowers it. All this is at 0 K, for perfectly ordered crystals, without zero-point energy, spin–orbit coupling or long-range dispersion forces. Each U acts on the metal's d orbitals, made orthogonal to its neighbours' orbitals. Shinagawa et al. fitted the values to oxides' enthalpies and cathodes' voltages (2026, arXiv:2611.35542), and we refitted V's and Fe's to measured enthalpies, since theirs act on other orbitals and are too strong on these. With a U the d electrons can settle in several states. So where a magnetic ion's electrons have a choice of orbitals, or a magnet has little or no gap, the DFT code searches for the lowest state within the cell. Where its orbitals have less symmetry than the crystal, the atoms are free to follow. Bonding puts some charge into orbitals that are formally empty, most often under 0.4 of an electron for each orbital and spin, but up to about 0.75 in those that point at the anions around trivalent or tetravalent Mn or Ni. So a d shell's printed occupations add up to more than its ion's count, by about 0.3 for a divalent ion in an oxide, 1 for a trivalent one, 2 for a tetravalent one, and 2 to 4.5 where it is formally empty.", "caveats": ["The reference energies of O₂, F₂, Cl₂ and each metal with a U, and most values of U, were fitted to measured formation enthalpies, which may have included this crystal's.", "Iron's U was chosen here to suit measured enthalpies, one measured voltage and the measured band gap of Fe₂O₃."]}, "caution": "Some of these results are doubtful; see the notes after them.", "values": {"volume_Å3_per_atom": 10.62, "density_g_per_cm3": 4.74, "formation_energy_eV_per_atom": -2.593, "band_gap_eV": 1.99, "least_direct_gap_eV": 2.05, "magnetic_order": "antiferromagnetic", "net_spin_moment_μB_per_formula_unit": 0.0, "largest_atomic_spin_moment_μB": 3.42}, "structure": {"cell": {"a": 5.078, "b": 5.108, "c": 5.515, "alpha": 116.76, "beta": 90.01, "gamma": 119.75}, "sites": [["Fe", "1a", 0, 0, 0], ["Fe", "1a", 0.2949, 0.5789, 0.8706], ["Ti", "1a", 0.501, 0.9979, 0.497], ["Ti", "1a", 0.7912, 0.5811, 0.374], ["O", "1a", 0.0818, 0.7764, 0.1919], ["O", "1a", 0.2027, 0.8017, 0.6663], ["O", "1a", 0.426, 0.5145, 0.2059], ["O", "1a", 0.585, 0.4562, 0.6677], ["O", "1a", 0.6946, 0.1242, 0.2058], ["O", "1a", 0.8633, 0.0686, 0.6753]], "relaxed_in": "r²SCAN+U (U = 2.5 eV on Fe and 1.4 eV on Ti)", "starting_structure": "a measured one from the Crystallography Open Database", "before_relaxation": {"space_group": "R-3", "cell": {"a": 5.088, "c": 14.091}, "sites": [["Fe", "6c", 0, 0, 0.1446], ["Ti", "6c", 0, 0, 0.3536], ["O", "18f", 0.0162, 0.373, 0.9217]]}}, "measured": ["Measured at an unlisted temperature, in space group R-3: a = 5.088 Å and c = 14.091 Å (Yamanaka et al., Physics and Chemistry of Minerals, 2007; COD 9010912). The relaxed volume is 0.8% larger. The relaxed crystal is less symmetric than the measured one: its cell's shape differs by strains of up to 1.3%, and its atoms are displaced by up to 0.05 Å."], "notes_on_the_results": {"notes": ["Relaxed FeTiO₃: space group P1, which is within 0.1 Å of space group P-1, 10 atoms in the primitive cell, 10.62 Å³ per atom, 4.74 g/cm³", "The crystal began in space group R-3 with 10 atoms in the primitive cell, and lost some of that symmetry.", "Neighbours: Fe1 and Fe2 have 6 O at 2.03 to 2.26 Å [FeO₆ octahedron, uneven bonds, angles 75 to 102°]. Ti1 and Ti2 have 6 O at 1.86 to 2.13 Å [TiO₆ octahedron, uneven bonds, angles 79 to 104°]. O1, O2, O3, O4 and O5 have 2 Ti at 1.86 to 2.13 Å and 2 Fe at 2.03 to 2.26 Å. O6 has 2 Ti at 1.87 and 2.11 Å and 2 Fe at 2.13 and 2.15 Å. The shortest Fe–Ti distance is 2.95 Å, Fe–Fe 2.99 Å and Ti–Ti 2.99 Å.", "Formation energy: −2.593 eV per atom, from Fe's fitted energy, Ti's fitted energy and O₂'s fitted energy.", "Magnetism: antiferromagnetic, with no net moment. Spins are parallel out to 2.99 Å, and opposed in all of the Fe1–Fe2 pairs at 3.03 Å and in none at 4.11 Å. The spins form alternating (−1 1 2) layers, 1.8 Å apart. The moments within atomic spheres, whose radii are about 0.4 of each atom's shortest bond and so grow with it, are Fe1 ±3.42, Fe2 ±3.41, O6 ±0.04, O3 ±0.04, O4 ±0.05, O5 ±0.03 μB.", "This is the lowest state found from 17 collinear starts. On the structure relaxed from parallel spins, rougher runs with fewer k-points give the states these energies in meV per Fe, by the share of Fe1–Fe2 pairs that are opposed: this order (none at 2.99 Å, all at 3.05 Å and none at 4.10 Å), −2.5; none at 2.99 Å, none at 3.05 Å and all at 4.10 Å, −2.1; none at 2.99 Å, all at 3.05 Å and all at 4.10 Å, −1.6; parallel, 0; all at 2.99 Å, all at 3.05 Å and all at 4.10 Å, +12.5. With each relaxed and with the full k-points, this state lies 2.8 meV per Fe below parallel spins. The list leaves out further states, from +4.8 up.", "Occupations of the d shells' natural orbitals, out of 1 for each spin, with U = 2.5 eV on Fe and 1.4 eV on Ti: Fe1, majority 1.00 × 2, 0.99 × 3 and minority 0.97, 0.12, 0.08, 0.04 × 2; Fe2, majority 1.00 × 2, 0.99 × 3 and minority 0.97, 0.12, 0.08, 0.04 × 2; Ti2, 0.29 × 2, 0.18, 0.17, 0.16 in both spins; Ti1, 0.29 × 2, 0.18 × 2, 0.16 in both spins.", "These electrons may settle in several states, and this is the lowest that a search found in this cell. Their orbitals have less symmetry than the starting structure, and the atoms were free to follow. A run that starts from free atoms' orbitals, with high parallel spins, ends instead in a metal. That lies 118 meV per atom above the lowest state that a search of the orbitals finds, with both on a starting guess that a learned potential had relaxed and DFT hadn't.", "Band gap (r²SCAN+U): 1.99 eV, indirect. The least direct gap is 2.05 eV. That is in the zone of the magnetic cell, which is twice as large as the crystal's primitive cell and folds its bands."]}, "run_times": {"this_calculation": ["r²SCAN+U single point, 29 runs: from 8 s (10 atoms, 60 k-points, light settings) to 5.9 min (10 atoms, 98 k-points, spin-polarised) on 4 vCPUs, summing to 66 min.", "r²SCAN+U search for the lowest filling of the orbitals, 3 runs (spin-polarised, light settings): from 2.2 min (10 atoms, 25 k-points) to 6.2 min (10 atoms, 3×3×3 k-mesh) on 4 vCPUs (Intel Xeon), summing to 11 min.", "r²SCAN+U relaxation, 6 runs (spin-polarised): from 1.9 min (10 atoms, 100 k-points, 10 steps) to 12 min (10 atoms, 432 k-points, 2 steps) on 16 vCPUs (Intel Xeon), summing to 33 min.", "r²SCAN+U single point with band energies, 2 runs (20 atoms, 192 k-points, spin-polarised): 2.1 min (bands at 134 k-points) and 2.2 min (bands at 44 k-points) on 16 vCPUs (Intel Xeon).", "Together these used 15 vCPU-hours."]}}